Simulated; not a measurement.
{"formula": "SiC", "space_group": "P6_3mc", "property": "point defect", "of": {"defect": "Mo on C's site", "site": ["C", "2b", "1/3", "2/3", 0.4381]}, "method": {"name": "r²SCAN supercell at one k-point, searched from several starting structures in PBEsol, corrected for its size, and set against HSE06's band edges, with the energies of the states that are stable or nearly so from a larger supercell of 184 atoms", "program": "VASP 6.6.1, with our DFT code for the band edges and the permittivity, and pydefect 0.10.1 for the correction", "known_error": "Twenty-nine levels of Ti to Cu, nearly all in tetrahedral semiconductors, were 0.2 eV from measured ones on average, but both in gaps of over 3.5 eV were 0.8 too high; formation energies were 0.5 eV off for Schottky and Frenkel pairs, nearly all in halides, and a like calculation of neutral oxygen vacancies was 0.8 eV off; those tests had no larger supercell and no 4d or 5d guest."}, "notes": ["Where Mo has a partly filled d or f shell, its levels are less sure, since r²SCAN misplaces such a shell.", "The remaining notes are on the crystal's structure and ground state.", "A crystal with this formula and space group has been made, but this one began from another, predicted structure, and needn't have the same arrangement of atoms.", "The gap in r²SCAN is typically 20 to 30% too narrow, by our tests."], "caution": "Some of these results are doubtful; see the notes after them.", "structure": {"cell": {"a": 3.078, "c": 10.076}, "sites": [["Si", "2a", 0, 0, 0], ["Si", "2b", "1/3", "2/3", 0.2501], ["C", "2a", 0, 0, 0.1874], ["C", "2b", "1/3", "2/3", 0.4381]], "relaxed_in": "r²SCAN", "starting_structure": "a calculated one from the Alexandria database"}, "values": {"host_band_gap_eV": 3.14, "stable_charges": [3, 2, 1, 0, -1], "further_charges_may_be_stable": true, "transition_levels": [{"charges": "+3/+2", "above_valence_band_eV": 0.57, "below_conduction_band_eV": 2.58}, {"charges": "+2/+1", "above_valence_band_eV": 1.3, "below_conduction_band_eV": 1.84}, {"charges": "+1/0", "above_valence_band_eV": 1.81, "below_conduction_band_eV": 1.33}, {"charges": "0/-1", "above_valence_band_eV": 3.02, "below_conduction_band_eV": 0.12}], "formation_energy_with_fermi_level_at_valence_band_top_eV": {"+3": 5.0, "+2": 5.56, "+1": 6.87, "0": 8.68, "-1": 11.71, "-2": 15.2}, "formation_energy_with_fermi_level_in_mid_gap_eV": 8.44, "growth_for_these_energies": {"favours_the_defect": "most", "chemical_potentials_from_elements_at_0_K_eV": {"Mo": -0.31, "C": -0.04}, "in_equilibrium_with": ["solid Mo₅Si₃ from the Materials Project", "solid MoSi₂ from the Materials Project"]}, "unpaired_electrons": {"+3": 1, "+2": 0, "+1": 1, "0": 0, "-1": 1}, "capture_of_a_carrier": {"charge_before": 0, "captures": "hole", "zero_phonon_line_eV": 1.81, "relaxation_energy_eV": 0.26, "mean_phonon_energy_meV": 79, "huang_rhys_factor": 3.3, "classical_barrier_to_nonradiative_capture_eV": 2.32, "emission_peak_if_radiative_eV": 1.55, "emission_width_at_300_K_eV": 0.35}}, "ground_state": {"method": "r²SCAN", "program": "our DFT code", "energy_above_hull_meV_per_atom": 0, "magnetic_order": "none"}, "notes_on_the_results": {"notes": ["Charges from +3 to −2 were calculated, in a supercell of 96 atoms whose images lie 10.1 Å apart. There, at one mean-value k-point, away from Γ, VASP relaxed 54 defect structures with PBEsol, and then, with r²SCAN, the best at each charge that the defect held. A relaxation stops, often at its first step in the second functional, once it is predicted to gain under 4 meV more in the first or 8 meV in the second, and that gain is counted. One that runs out of steps may have up to 50 meV left. The size correction (after Kumagai and Oba) uses a static permittivity of 9.8 to 10.4 by axis. Each of two sites of C had its own search through the charges. The numbers here are for the site C2, on which the defect costs least in r²SCAN, to within 0.05 eV, at a charge of 0.", "Aligned by the mean electrostatic potential, HSE06's valence-band top lies 0.49 eV below r²SCAN's, and its conduction-band bottom 0.04 eV above r²SCAN's, whose gap is 2.61 eV with the supercell's settings. Unless it is said below, a deep level stays put while those edges move, so its depth changes by that edge's shift.", "With r²SCAN, VASP also relaxed the states that are stable or nearly so in a larger supercell, of 184 atoms whose images lie 13.0 Å apart, and corrected them likewise. That changed their energies by −0.05 eV at +3, +0.01 eV at +2, 0.00 eV at +1, +0.05 eV at 0 and +0.04 eV at −1. The results include those changes, while the structures, the relaxation that follows a capture and any other state's energy are the first cell's. Counting from the valence-band top, the first cell alone gave (+3/+2) at 0.51 eV; (+2/+1) at 1.31 eV; (+1/0) at 1.77 eV; (0/−1) at 3.03 eV.", "At a charge of +2, it has 5 Si at 2.20 to 2.45 Å and 4 C at 2.22 to 2.40 Å, where C had 4 Si at 1.89 Å (of which 1 Si is now 3.36 Å away), and lies 1.6 Å off the site. At a charge of +1, with one unpaired electron and 79% of the atoms' spin on one Mo, it has 5 Si at 2.20 to 2.63 Å and 4 C at 2.29 to 2.51 Å, where C had 4 Si at 1.89 Å (of which 1 Si is now 2.87 Å away), and lies 1.2 Å off the site. At a charge of +3, with one unpaired electron and 76% of the atoms' spin on one Mo, it has 4 C at 2.17 to 2.39 Å and 5 Si at 2.24 to 2.43 Å, where C had 4 Si at 1.89 Å (of which 1 Si is now 3.52 Å away), and lies 1.6 Å off the site. At a charge of 0, it has 3 Si at 2.19 to 2.23 Å and 4 C at 2.34 to 2.58 Å, where C had 4 Si at 1.89 Å (of which 1 Si is now 2.68 Å away), and lies 1.1 Å off the site. At a charge of −1, with one unpaired electron and 39% of the atoms' spin on one Si and one Mo, it has 6 Si at 2.24 to 2.68 Å and 4 C at 2.36 to 2.54 Å, where C had 4 Si at 1.89 Å, and lies 1.1 Å off the site.", "At a charge of −2 it or the atoms near it can rearrange, but the best such structure that was found misses being stable by 0.36 eV where it comes nearest: it has 4 Si at 2.18 to 2.66 Å and 3 C at 2.31 Å, where C had 4 Si at 1.89 Å (of which 1 Si is now 2.68 Å away), and lies 1.2 Å off the site.", "At a charge of 0 the defect can capture a hole from the valence-band top, which frees 1.81 eV. The atoms then move, by 1.4 amu^½ Å in mass-weighted distance, and give 0.26 eV to phonons, so the emission peaks at 1.55 eV. Of that relaxation, 0.10 eV is the correction for the cell's size, mostly for the ions' polarisation beyond it. The motion and its forces are only those within the cell. By the forces that set off that motion, the phonons' mean energy is 79 meV, and so the Huang–Rhys factor is 3.3. That makes the band 0.34 eV wide at half its height in the cold, and 0.35 eV at 300 K. The two states' parabolas cross 2.3 eV up, which is the classical barrier to capture without light. Any error in HSE06's gap passes into these energies. Stiff modes rule the phonons' mean energy, so the Huang–Rhys factor is a lower bound. This isn't the light of a transition within Mo's own d or f shells, which wasn't calculated. In our tests in GaN, this method's emission peaks were 0.15 to 0.9 eV too low.", "The levels on the other site are only for information, and are from r²SCAN's energies in the first supercell, counted from HSE06's valence-band top. On C1 it costs 0.03 eV less in mid-gap, and has (+3/+2) at 0.35 eV; (+2/+1) at 1.35 eV; (+1/0) at 1.98 eV; (0/−1) at 2.88 eV.", "The supercell's shape and volume were held, and the strain around this Mo reaches its images, so the formation energies may be too high or too low.", "The size correction reaches 2.0 eV in the first supercell, so the energy at a charge of +3 is less sure. No charge more positive than +3 was calculated, though it may reach one, so a level may be missing, and the formation energy too high. Each charge's spin was chosen at a k-point that splits degenerate levels, and in PBEsol unless another came close there, so a higher one may be the true one. Only the nearest neighbours are listed, so longer bonds may be left out. An element's sites are numbered in the order in which the structure lists them. HSE06 often makes so wide a gap too narrow, by a few tenths of an eV or, in the widest, by over 2 eV, so levels may lie further from one edge or both than is given, and one just inside the true gap may be missed. The edges' error also passes into the formation energies of charged states, and of those with a shallow or localised carrier.", "The functionals r²SCAN, HSE06 and DD-RSH-CAM agree that this defect can turn positive (a donor level) or negative (an acceptor level), and that it is stable at a charge of +3, +2, +1, 0 and −1. A level counts here however deep it is, and needn't dope the crystal. Further charges may be stable in each. Of the levels that can be compared, (+3/+2) differs most: r²SCAN, HSE06 and DD-RSH-CAM put it 18%, 13% and 17% of the way up their gaps, and differ by 5% of the gap. These results aren't independent: each hybrid starts from r²SCAN's structures and spins and tries no other charge, and r²SCAN takes HSE06's band edges.", "Across a series of dopants on C's site in this crystal, r²SCAN, HSE06 and DD-RSH-CAM mostly agree on the trend of the levels that all three give as values. Among 26 dopants, 612 pairs of those levels have the same charges and lie at least 5% of the gap apart in some functional, and all three put 551 of these pairs in the same order. That leaves out any level that one of them doesn't settle, on which they may agree less. On whether a dopant can turn positive, negative, both or neither anywhere in the gap, they agree for 20 of the 24 whose stable charges all three give."]}, "run_times": {"this_property": ["Our DFT code, r²SCAN single point (8 atoms, 192 k-points): 10 s on 4 vCPUs (Intel Xeon).", "Our DFT code, HSE06 single point with band energies (8 atoms, 192 k-points, bands at 2 k-points): 10 s on 16 vCPUs (Intel Xeon).", "Our DFT code, r²SCAN single point with band energies (8 atoms, 300 k-points, bands at 4 k-points): 7 s on 4 vCPUs (Intel Xeon).", "Our DFT code, r²SCAN DFPT Γ-point phonons, permittivity and Born charges with their ground state (8 atoms, 192 k-points, further k-points of its own for the field's response): 13 s on 16 vCPUs (Intel Xeon).", "pydefect, finite-size charge corrections, 55 runs: 2 to 3 s each on 4 vCPUs, summing to 1.9 min.", "Its runs, timed or not, include those on the perfect crystal, and any on an element, but not those behind its hull of competing phases."]}}